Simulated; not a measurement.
{"material": "P4/nmm LaOF(100) on Im-3m Nb(110)", "what": "A dielectric film's permittivity, and the inverse capacitance of its ideal interface, calculated in r²SCAN+rVV10", "check_against_measurements": "The interface capacitance from this method failed its check against measurements, so it is only an ideal, abrupt interface's and shouldn't be taken for a real device's. On six measured capacitors it did worse than guessing, being about 60 m²/F too low for two of amorphous Al₂O₃, for which sapphire stood in, and from 7 too low to 9 too high for the others. The permittivities were far better than guessing, but also missed the bars that were set beforehand: the static one through a few crystals with soft modes, and the electronic one narrowly.", "cell": {"method": "Both lattices are from r²SCAN+rVV10 in VASP, and the electrode is strained to fit the film. This is the pair's smallest fit, whose faces needn't be those that would grow. The learned potential PET-MAD, with D3's dispersion, relaxed 32 placings and chose the endings and how the two lie. r²SCAN+rVV10 in our DFT code then relaxed the stack to 0.01 eV/Å, within any symmetry that it nearly had, and with the electrode's last 3 Å held where that potential left it. The DFT runs have no spin. It wasn't searched for unstable modes, and nothing tests whether the two would react.", "film": {"bulk_lattice_lengths_A": [4.059, 4.059, 5.797], "atoms": 66, "thickness_between_outer_atoms_A": 20.5, "plane_at_the_interface_before_relaxing": "2 La and 2 O and 2 F"}, "electrode": {"bulk_lattice_lengths_A": [3.294, 3.294, 3.294], "atoms": 30, "thickness_between_outer_atoms_A": 9.5, "plane_at_the_interface_before_relaxing": "6 Nb", "strain_in_the_plane": "+1.6% and +0.6%"}, "shortest_distance_across": "1.95 Å, from the electrode's Nb to the film's O"}, "definitions": "The permittivity is along the film's normal. For a film of thickness t, 1/C per area is t/(ε ε₀) plus this one interface's inverse capacitance, and a capacitor's other interface adds its own. t counts from where the film would begin if all its atoms had the density of its middle, and each Å by which that plane is moved into the film adds 11.29/ε m²/F. A negative value only means that the film acts thinner than t. The added oxide thickness is the same quantity in Å of SiO₂. The electrode's imperfect screening is included. A small part of that, the Fermi level's rise within its bands, was worked out from its levels outside the program. Here t counts from 1.13 Å above the electrode's highest atom. Our DFT code's own output counts t from the input's dielectric_boundary, midway between the two sides, and lacks that small part, so it prints another value.", "with_relaxed_ions": {"method": "r²SCAN+rVV10, on 5×3 k-points with 0.15 eV of Gaussian smearing. A charged sheet over the film draws in 3×10¹² electrons per cm², and the values come from a straight line through the potential's change in the film. The ions relax in its field, at 0 K, with the film free along its normal and in shear but clamped in its plane. Constant forces cancel those that the first relaxation left.", "program": "Our DFT code (PAW, 500 eV)", "known_error": "The permittivity was a median of 4% from measurements at room temperature, on 39 crystals, but four of the five measured above 30 came out 18 to 110% too high. The inverse capacitance failed its check, and in trials on about 40 stacks a thicker film, a tighter relaxation or an electrode's finer k-mesh moved it by up to 0.8 m²/F, but for one that then fell into another structure.", "warnings": ["Some of these results are doubtful; see the notes after them."], "errors_from_the_lines_bend_and_any_leak_alone": {"permittivity": 0.2, "inverse_capacitance_m2_per_F": 0.09}, "static_permittivity": 15.0, "inverse_interface_capacitance_m2_per_F": -0.7, "added_oxide_thickness_A": -0.2, "notes_on_the_results": {"warnings": ["The gate stack's results may be inaccurate because the permittivity varies by 1.0% near the middle of the film. Use a thicker film of one material."]}}, "with_frozen_ions": {"method": "r²SCAN+rVV10, on 5×3 k-points with 0.15 eV of Gaussian smearing. A charged sheet over the film draws in 3×10¹² electrons per cm², and the values come from a straight line through the potential's change in the film. The ions are frozen.", "program": "Our DFT code (PAW, 500 eV)", "known_error": "The permittivity was 5% too high on average, against 36 measured crystals. This inverse capacitance wasn't compared with measurements. A k-mesh twice as fine moved it by up to 0.3 m²/F on ten electrodes. VASP repeated it within 0.5 on five of the six stacks that had a value in both codes.", "errors_from_the_lines_bend_and_any_leak_alone": {"permittivity": 0.002, "inverse_capacitance_m2_per_F": 0.02}, "electronic_permittivity": 3.55, "inverse_interface_capacitance_m2_per_F": -1.7, "added_oxide_thickness_A": -0.6}, "bulk_crystal": {"method": "The dielectric response of the film's bulk crystal in r²SCAN+rVV10, along the film's normal, at 0 K and in a fixed cell", "program": "our DFT code", "known_error": "Against measurements, the electronic value was 5% too high on average (41 crystals). The static one was a median of 5% off (43), but up to 60% too high where a mode is soft, and over three times too high in rutile.", "pressure_at_this_lattice_GPa": 0.3, "static_permittivity": 14.9, "electronic_permittivity": 3.55}, "structure": {"about": "As relaxed above. The first 66 atoms are the film's.", "cell_in_the_plane_A": [[0.0, 5.797], [-8.117, 0.0]], "symbols": "La O F La O F La O F La O F La O F La O F La O F La O F La O F La O F La O F La O F La O F La O F La O F La O F La O F La O F La O F La O F La O F La O F Nb Nb Nb Nb Nb Nb Nb Nb Nb Nb Nb Nb Nb Nb Nb Nb Nb Nb Nb Nb Nb Nb Nb Nb Nb Nb Nb Nb Nb Nb", "positions_A": "-1.92 1.49 37.78; -3.95 0.35 37.90; -3.95 3.08 37.85; -3.95 4.75 35.99; -1.92 0.22 35.91; -1.92 3.10 35.89; -1.92 1.45 33.84; -3.95 5.99 33.88; -3.95 3.09 33.88; -3.95 4.72 31.85; -1.92 0.18 31.84; -1.92 3.08 31.83; -1.92 1.43 29.80; -3.95 0.17 29.81; -3.95 3.07 29.81; -3.94 4.72 27.78; -1.92 0.18 27.77; -1.91 3.07 27.77; -1.91 1.43 25.74; -3.94 0.18 25.74; -3.94 3.08 25.75; -3.94 4.72 23.71; -1.91 0.19 23.70; -1.93 3.07 23.70; -1.92 1.43 21.66; -3.92 0.16 21.67; -3.93 3.09 21.68; -3.97 4.69 19.65; -1.94 5.93 19.52; -1.63 3.08 19.70; -1.79 1.55 17.68; -4.60 5.32 17.40; -3.82 2.32 18.79; -5.98 1.49 37.78; -8.01 0.35 37.90; -8.01 3.08 37.85; 0.11 4.75 35.99; -5.98 0.22 35.91; -5.98 3.10 35.89; -5.98 1.45 33.84; 0.11 5.99 33.88; -8.01 3.09 33.88; 0.11 4.72 31.85; -5.98 0.18 31.84; -5.97 3.08 31.83; -5.98 1.43 29.80; 0.11 0.17 29.81; 0.11 3.07 29.81; 0.11 4.72 27.77; -5.97 0.17 27.77; -5.98 3.07 27.77; -5.98 1.43 25.75; 0.11 0.18 25.74; 0.11 3.08 25.73; 0.11 4.72 23.69; -5.98 0.18 23.71; -5.95 3.08 23.74; -5.98 1.45 21.72; 0.08 5.97 21.63; -7.98 3.07 21.76; 0.16 4.77 19.56; -5.97 0.25 19.71; -6.09 3.18 19.78; -5.86 1.59 17.80; -7.87 0.29 17.41; -7.92 3.07 17.56; -7.64 3.13 6.00; -0.87 2.17 8.19; -7.64 3.12 10.50; -0.87 2.12 12.74; -7.74 3.08 15.13; -2.23 4.09 6.00; -3.58 3.13 8.19; -2.24 4.10 10.46; -3.61 3.13 12.74; -2.25 4.06 14.87; -4.93 5.06 6.00; -6.28 4.10 8.19; -4.94 5.07 10.51; -6.33 4.11 12.87; -4.85 5.09 15.48; -7.64 0.23 6.00; -0.87 5.07 8.19; -7.61 0.21 10.54; -0.86 5.00 12.76; -7.72 0.15 15.36; -2.23 1.20 6.00; -3.58 0.23 8.19; -2.22 1.19 10.46; -3.63 0.21 12.74; -2.28 1.13 14.75; -4.93 2.16 6.00; -6.28 1.20 8.19; -4.94 2.17 10.49; -6.33 1.18 12.80; -5.10 2.16 14.86"}, "run_times": ["structure search with the learned potential PET-MAD and D3 (96 atoms): 124 s on 16 vCPUs (AMD EPYC).", "r²SCAN+rVV10 relaxation of the stack in our DFT code (96 atoms): 1,152 s on 16 vCPUs (AMD EPYC).", "r²SCAN+rVV10 gating of the stack with frozen ions in our DFT code (96 atoms): 789 s on 16 vCPUs (AMD EPYC).", "r²SCAN+rVV10 gating of the stack with relaxed ions in our DFT code (96 atoms): 1,937 s on 32 vCPUs (AMD EPYC).", "r²SCAN+rVV10 dielectric response of the bulk crystal in our DFT code (6 atoms): 29 s on 16 vCPUs (AMD EPYC)."]}